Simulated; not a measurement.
{"material": "P-3m1 PdTe₂(0001) on Cmcm ZrTe₅(010)", "family": "joints between two conductors", "design": {"substrate": "ZrTe5", "film": "PdTe2", "fit": 1}, "method": "One abrupt interface between two stoichiometric slabs in vacuum, at 0 K, with the film strained to the substrate. Indices are on the axes of each space group's standard setting. Each crystal was relaxed beforehand in r²SCAN+rVV10 in VASP. The learned potential PET-MAD ranked its faces and endings, and with D3 chose the arrangement, and but for magnetic metals and some other magnets set the film's thinning and inner displacements and each slab's far face, which DFT holds as they are. r²SCAN+rVV10 in our DFT code (PAW, 480 eV, dipole correction) relaxed up to 6 Å on each side of the interface, and the same atoms of each slab alone, for up to three pairs of endings. The values are those of the pair with the highest work of separation less the cost of its two cuts, which is the potential's less what the bare slabs gain in DFT.", "check_against_measurements": {"summary": "The works were compared with published values for 30 pairs. The 6 pairs of solid elements, whose values rest on estimated surface energies, were 0.27 J/m² off (root mean square), but the 24 of a metal on a carbide, nitride or boride, mostly measured as liquid drops and then raised by 28% (the median by which the solid metals' calculated surface energies exceed their liquids' measured surface tensions), were 1.3 J/m² too high on average, and their differences hardly beat predicting none (1.15 against 1.26 J/m²). The work functions of 41 faces, nearly all of elements, were 0.31 eV off, and 0.11 eV too low on average. Works between other compounds, and the distance, are unchecked. About a fifth of the library was added after this comparison: most of its magnets, ordered alloys and semimetals, every crystal of over 24 atoms, and those with Pr, Nd or a noble gas.", "properties": {"work of separation": {"bar": "missed, with an error in a change of 1.18 J/m², against a bar of 0.45 and 1.44 for predicting no change", "least_change_taken_as_resolved": "1.45 J/m²"}, "contact potential": {"bar": "missed, with an error in a change of 0.41 eV, against a bar of 0.30 and 0.82 for predicting no change", "least_change_taken_as_resolved": "0.45 eV"}}}, "warnings": ["Nothing tests how far the two crystals would react in time, or whether this interface could be grown. Other faces, endings or oxygen contents can give very different values."], "caution": "Some of these results are doubtful; see the notes after them.", "substrate": {"formula": "ZrTe5", "space_group": "Cmcm", "lattice_lengths_A": [4.016, 14.85, 13.684], "face": "(010)", "cells_in_the_ending": 1, "outer_planes_before_relaxing": "Te₂, ZrTe at 1.6 Å, Te₂ at 2.1 Å", "on_the_relaxed_bare_face": "each element's outermost atom lies at a depth of 0.0 Å for Te and 1.7 Å for Zr", "bare_work_function_eV": 4.51}, "film": {"formula": "PdTe2", "space_group": "P-3m1", "lattice_lengths_A": [4.056, 4.056, 5.169], "face": "(0001)", "cells_in_the_ending": 1, "outer_planes_before_relaxing": "Te, Pd at 1.4 Å, Te at 2.7 Å", "on_the_relaxed_bare_face": "each element's outermost atom lies at a depth of 0.0 Å for Te and 1.4 Å for Pd", "note": "The lattice lengths are the unstrained crystal's, and the bare levels the strained film's.", "bare_work_function_eV": 4.88}, "fit": "4 cells of PdTe₂(0001) on 1 of ZrTe₅(010), with [11-20] along [100], in 55.0 Å² and 60 atoms; the film is strained by −1.0% and −2.6% in the plane and +2.5% along its normal", "values": {"work_of_separation_J_per_m2": 0.24, "shortest_distance_across_A": 3.69, "contact_potential_eV": 0.37}, "standard_errors": {"contact_potential_eV": 0.12}, "definitions": {"work_of_separation_J_per_m2": "The energy to part the interface into two relaxed slabs, with the film still strained.", "shortest_distance_across_A": "The shortest distance between an atom of the substrate and one of the film.", "contact_potential_eV": "The film's work function less the substrate's, on the bare faces that join.", "standard_errors": "Rough allowances for tied endings, a field in a slab, charge in r²SCAN's bands or a semimetal's gap on the k-mesh. They aren't statistical, and leave out the method's own error."}, "search": ["the learned potential PET-MAD, with D3's dispersion, relaxed 32 placings, and has a work of separation of 0.25 J/m² for this one", "ZrTe₅ ends, before relaxing and in one cell of its face, in Te₂, ZrTe at 1.6 Å, Te₂ at 2.1 Å", "PdTe₂ ends, before relaxing and in one cell of its face, in Te, Pd at 1.4 Å, Te at 2.7 Å"], "other_endings": [], "bonding": "shortest distance across 3.69 Å (Te–Te, the film's atom first); contacts within 1.17 times their covalent radii and 0.7 Å of both atoms' shortest: none", "structure": {"cell_A": [[4.016, 0.0, 0.0], [0.0, 13.684, 0.0], [0.0, 0.0, 43.2]], "symbols": "Te Te Te Zr Te Te Te Te Zr Te Te Te Te Te Te Zr Te Te Te Te Zr Te Te Te Te Pd Te Te Pd Te Te Pd Te Te Pd Te Te Pd Te Te Pd Te Te Pd Te Te Pd Te Te Pd Te Te Pd Te Te Pd Te Te Pd Te", "substrate_atoms": 24, "positions_from_the_learned_potential_A": [[2.0, 2.04, 7.09], [2.0, 4.79, 7.08], [4.01, 10.27, 8.48], [4.01, 3.42, 8.78], [2.0, 7.71, 9.17], [2.0, 12.81, 9.18], [4.01, 5.96, 10.35], [4.01, 0.89, 10.35], [2.01, 10.26, 10.71], [2.0, 3.43, 11.0], [4.02, 11.64, 12.4], [4.02, 8.88, 12.4], [0.0, 2.04, 14.46], [0.0, 4.8, 14.46], [2.01, 10.37, 15.76], [2.01, 3.43, 16.15], [0.0, 7.74, 16.41], [0.0, 12.85, 16.51], [2.01, 6.0, 17.64], [2.01, 0.9, 17.73], [0.01, 10.28, 17.96], [0.0, 3.52, 18.39], [2.01, 11.61, 19.69], [2.01, 8.86, 19.59], [2.02, 11.59, 36.12], [0.01, 12.71, 34.71], [0.01, 10.41, 33.32], [2.02, 11.54, 30.82], [0.01, 12.67, 29.41], [0.01, 10.38, 28.0], [2.02, 11.5, 25.47], [0.01, 12.63, 24.08], [0.01, 10.29, 22.76], [0.01, 8.16, 36.12], [2.02, 9.29, 34.71], [2.02, 6.99, 33.32], [0.01, 8.12, 30.82], [2.02, 9.25, 29.41], [2.02, 6.95, 28.0], [0.01, 8.06, 25.54], [2.02, 9.18, 24.14], [2.01, 6.88, 22.73], [2.02, 4.74, 36.12], [0.01, 5.87, 34.71], [0.01, 3.57, 33.32], [2.02, 4.7, 30.82], [0.01, 5.83, 29.41], [0.01, 3.53, 28.0], [2.02, 4.65, 25.52], [0.01, 5.76, 24.14], [0.01, 3.49, 22.68], [0.01, 1.32, 36.12], [2.02, 2.45, 34.71], [2.02, 0.15, 33.32], [0.01, 1.28, 30.82], [2.02, 2.41, 29.41], [2.02, 0.11, 28.0], [0.01, 1.24, 25.48], [2.02, 2.37, 24.1], [2.02, 0.11, 22.67]], "relaxed_positions_A": [[2.0, 2.04, 7.09], [2.0, 4.79, 7.08], [4.01, 10.27, 8.48], [4.01, 3.42, 8.78], [2.0, 7.71, 9.17], [2.0, 12.81, 9.18], [4.01, 5.96, 10.35], [4.01, 0.89, 10.35], [2.01, 10.26, 10.71], [2.0, 3.43, 11.0], [4.02, 11.64, 12.4], [4.02, 8.88, 12.4], [0.0, 2.04, 14.46], [0.0, 4.8, 14.46], [2.01, 10.32, 15.77], [2.01, 3.43, 16.14], [0.0, 7.75, 16.45], [0.0, 12.86, 16.53], [2.01, 5.99, 17.66], [2.01, 0.93, 17.74], [0.0, 10.29, 17.98], [0.0, 3.47, 18.39], [2.01, 11.63, 19.71], [2.01, 8.88, 19.63], [2.02, 11.57, 36.1], [0.01, 12.69, 34.68], [0.01, 10.4, 33.3], [2.02, 11.53, 30.8], [0.01, 12.65, 29.39], [0.01, 10.36, 27.98], [2.02, 11.5, 25.49], [0.01, 12.63, 24.09], [0.01, 10.28, 22.77], [0.01, 8.15, 36.1], [2.02, 9.27, 34.68], [2.01, 6.98, 33.3], [0.01, 8.1, 30.8], [2.02, 9.23, 29.39], [2.01, 6.94, 27.98], [0.01, 8.05, 25.56], [2.02, 9.17, 24.17], [2.02, 6.86, 22.77], [2.02, 4.73, 36.1], [0.01, 5.85, 34.68], [0.01, 3.56, 33.3], [2.02, 4.68, 30.8], [0.01, 5.81, 29.39], [0.01, 3.52, 27.98], [2.02, 4.63, 25.56], [0.01, 5.75, 24.18], [0.01, 3.49, 22.71], [0.01, 1.31, 36.1], [2.02, 2.43, 34.68], [2.01, 0.13, 33.3], [0.01, 1.26, 30.8], [2.02, 2.39, 29.39], [2.01, 0.1, 27.98], [0.01, 1.22, 25.49], [2.02, 2.37, 24.14], [2.02, 0.12, 22.69]], "largest_force_eV_per_A": 0.027}, "notes_on_the_results": {"warnings": ["ZrTe₅ has few states at its Fermi level, which its faces, strain or doping can therefore move, and it's calculated without spin–orbit coupling. On this k-mesh its slab shows a gap of 0.24 eV, within which that level is unsure, and the standard errors allow half of it."]}, "run_times": ["structure search with the learned potential PET-MAD and D3 (60 atoms): 105 s on 16 vCPUs (AMD EPYC).", "r²SCAN+rVV10 relaxation of a slab in our DFT code, 3 runs (24 to 60 atoms): 34 to 152 s each on 16 vCPUs (AMD EPYC, Intel Xeon).", "r²SCAN+rVV10 single point of a slab in our DFT code, 3 runs (24 to 60 atoms): 93 to 346 s each on 16 vCPUs (AMD EPYC, Intel Xeon)."]}